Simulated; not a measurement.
{"material": "amorphous SiO₂/largely crystalline HfO₂ with an oxide layer of 50% Nd and 50% P", "family": "dipole layers between amorphous silica and largely crystalline hafnia", "design": {"dopant": "Nd", "codopant": "P", "share": 50}, "added_cations_1e14_per_cm2": {"Nd": 3.63, "P": 3.63}, "method": "Learned potentials made this structure. NEP89 quenched the two films, and PET-MAD relaxed them, and then, with every mass set to 25 u, melted the middle of the stack at 5000 K, held it at 3200 K for 4.5 ps, cooled it to 1400 K in 9 ps and then to 100 K, and relaxed it. r²SCAN in our DFT code at 500 eV (PAW, Γ point, dipole correction) then relaxed it for up to 12 steps, towards 0.12 eV/Å. Atoms tagged 0 stayed where the potentials put them, and those tagged 2 moved as one body. The undoped stacks' and crystalline oxides' values were calculated beforehand in our DFT code, with the same PAW files. A threshold shift is the vacuum step of a blank, which is the same stack with a layer of HfO₂, less this stack's. The learned potential is poor for open 4f shells, so it melted La in place of Nd, and only the DFT relaxation tells the two apart. There Nd is trivalent, with its 4f electrons held in the core, so their levels are left out of the gap. In trials with P alone, no chain of bonds joined the silica to the hafnia in 3 of 16 cells. The shift of such a cell is that of two separate faces with the oxide between them, and not of a bonded gate stack.", "check_against_measurements": "This method missed its check: for six elements, differences between mean shifts were 0.32 V off, where 0.25 was allowed and predicting no change gives 0.44. That supports a large change's direction, and not its size. The other quantities are unchecked. No measured shift was compared for Nd. No measured shift was compared for P.", "limits": "There is no silicon channel, gate metal or fixed charge, and the layer was put at the interface by hand. The potentials have no explicit long-range electrostatics. PET-MAD's energies favour large dipoles more than r²SCAN's do, so it probably exaggerates differences between layers. The slab's free faces can set its gap. The melt's height is fixed by an assumed volume for each oxide, which the added thickness mostly repeats.", "note": "This is one small glass. Its step scatters from glass to glass by 0.6 to 1.2 V, depending on the layer, so only the mean of many is a prediction. A state's shares are as our DFT code divides it among the atoms, and another division would give other shares.", "caution": "Some of these results are doubtful; see the notes after them.", "zero_of_the_shifts": "The blank only adds HfO₂ to HfO₂, which should shift nothing, yet its vacuum step lies 0.26 ± 0.05 V from that of the stack with no layer, for an unknown cause. So the zero of these shifts is unsure by about that much, and those from the blank were mostly more negative than the measured ones.", "threshold_shift_of_all_cells_V": {"mean": -0.519, "standard_error": 0.081, "cells": 128, "mean_from_the_stack_with_no_layer": -0.254}, "r2SCAN": {"vacuum_step_hafnia_less_silica_eV": 1.034, "slab_gap_eV": 3.0, "highest_filled_state_shares": {"O": 0.94, "Si": 0.0, "Hf": 0.06, "Nd": 0.0, "P": 0.0}, "lowest_empty_state_shares": {"O": 0.66, "Si": 0.32, "Hf": 0.0, "Nd": 0.01, "P": 0.01}, "threshold_shift_V": -2.583, "largest_force_left_eV_per_angstrom": 0.235, "dopants": {"Nd": {"effective_coordination_number": 4.71, "oxygen_bond_angstrom": 2.342, "share_of_its_oxygens_on_Si": 0.2, "share_of_its_oxygens_on_Hf": 0.55}, "P": {"effective_coordination_number": 3.94, "oxygen_bond_angstrom": 1.542, "share_of_its_oxygens_on_Si": 0.25, "share_of_its_oxygens_on_Hf": 0.44}}, "Si_O_Si_bridges": 44, "oxygens_on_one_Si": 8, "O_O_bonds": 0}, "structure_from_the_learned_potentials": {"cell_angstrom": [10.5, 10.5, 30.0], "elements": "O O Si O O O O O O O Si O O O Si Si O O Si Si O O Si Si O O Si O Si Si O Si Si Si Si Si O Si Si O Si O Si O O O O O Si O O O O O O Si O O O O O O O Si O O Si O O O O O Hf O O Hf O O O O O Hf Hf Hf O Hf O O O O Hf O O O Hf O O Hf Hf O O O O O O O Hf O O O Hf Hf Hf O O O O O O O O Hf O O O Hf Hf Hf O Hf O Hf O O Hf O O O O Hf Hf Hf O O O Nd P Nd O O O O Nd P O P P O O O O O O Nd O O O O", "tags": "010111010010110100001001011111000111000000000101000011110111110111111000211212212211112222212211112211211212211121122121221121121222211211221221111111111111111111111111", "positions_angstrom": [[8.918, 8.432, 8.377], [4.477, 8.317, 11.915], [9.775, 1.052, 7.144], [7.023, 9.358, 9.799], [1.286, 7.874, 11.182], [5.241, 0.311, 11.044], [4.837, 8.443, 7.975], [0.241, 7.847, 15.348], [6.283, 1.078, 8.591], [0.777, 1.049, 6.556], [7.66, 8.405, 12.617], [5.702, 6.305, 5.547], [8.73, 8.487, 11.335], [5.159, 6.782, 9.979], [7.134, 6.383, 6.419], [1.252, 9.392, 11.824], [3.78, 4.45, 5.292], [2.109, 9.531, 5.431], [1.842, 8.138, 6.273], [5.511, 2.351, 7.946], [8.559, 7.934, 13.909], [2.535, 3.349, 7.246], [4.111, 5.93, 5.943], [8.823, 5.096, 10.212], [6.579, 3.515, 7.723], [0.323, 9.298, 13.161], [0.394, 1.302, 9.99], [4.511, 5.52, 11.969], [10.204, 7.957, 13.888], [8.199, 8.166, 9.809], [4.159, 5.885, 7.567], [8.142, 3.76, 7.445], [2.794, 3.078, 8.815], [3.559, 2.516, 13.892], [3.223, 4.577, 11.539], [0.767, 6.383, 11.655], [8.94, 2.442, 6.844], [2.239, 0.499, 6.13], [9.228, 8.556, 6.787], [8.087, 7.658, 6.017], [5.133, 6.892, 8.41], [8.111, 5.044, 6.42], [3.501, 2.99, 5.981], [4.367, 2.756, 9.014], [4.866, 2.257, 6.471], [10.025, 2.297, 10.996], [2.849, 6.98, 5.624], [8.263, 3.978, 11.388], [3.508, 9.333, 8.305], [3.264, 0.193, 7.411], [6.653, 6.576, 7.961], [2.259, 8.384, 7.842], [8.042, 6.507, 10.008], [1.982, 5.446, 12.079], [2.7, 10.053, 12.215], [4.027, 9.748, 11.322], [0.204, 7.961, 6.329], [2.796, 4.295, 9.968], [7.623, 1.506, 10.763], [6.65, 7.103, 12.327], [6.962, 9.764, 13.008], [0.602, 10.432, 10.78], [8.663, 4.085, 8.956], [6.545, 0.402, 10.067], [3.374, 9.618, 9.848], [10.333, 5.555, 10.593], [5.203, 6.918, 11.582], [1.732, 2.008, 9.437], [10.451, 6.612, 13.019], [9.102, 10.183, 6.534], [2.8, 1.732, 5.199], [9.939, 0.973, 8.764], [10.318, 7.999, 24.375], [2.882, 1.989, 19.581], [8.547, 10.161, 20.94], [6.817, 2.751, 24.377], [3.139, 4.963, 19.054], [1.57, 4.044, 24.749], [3.317, 1.276, 22.987], [5.237, 2.919, 20.119], [10.316, 9.25, 22.791], [3.318, 2.75, 24.375], [4.778, 1.52, 18.87], [10.481, 9.483, 20.539], [10.287, 0.782, 19.387], [9.92, 4.025, 17.352], [8.568, 1.605, 24.801], [3.317, 6.527, 22.989], [6.819, 6.526, 22.989], [8.566, 9.294, 24.749], [8.568, 5.414, 23.276], [0.68, 0.104, 16.612], [10.318, 6.528, 22.985], [1.566, 1.603, 24.799], [0.994, 8.506, 17.074], [6.575, 3.279, 15.236], [2.772, 7.416, 20.266], [1.437, 1.069, 18.238], [3.318, 8.0, 24.376], [5.067, 1.604, 24.801], [10.234, 4.969, 19.159], [8.725, 2.472, 17.443], [10.317, 1.277, 22.988], [6.51, 0.51, 19.178], [8.377, 5.514, 21.141], [5.068, 6.854, 24.801], [8.73, 6.333, 19.331], [6.817, 9.249, 22.792], [10.317, 4.001, 22.795], [0.985, 2.734, 17.216], [6.566, 9.485, 20.619], [8.39, 1.289, 18.969], [6.819, 7.999, 24.376], [1.67, 10.276, 21.24], [3.472, 3.255, 12.418], [5.063, 4.044, 24.75], [8.564, 4.046, 24.751], [1.548, 9.473, 18.924], [6.818, 1.277, 22.989], [3.01, 8.78, 16.502], [8.57, 6.853, 24.801], [5.067, 0.163, 23.276], [10.306, 7.503, 20.189], [3.349, 0.691, 17.341], [3.317, 4.0, 22.791], [3.371, 3.84, 20.674], [6.83, 4.187, 20.707], [1.566, 0.164, 23.274], [4.905, 0.1, 21.082], [5.067, 5.414, 23.277], [5.067, 9.294, 24.749], [8.566, 0.165, 23.276], [6.817, 3.999, 22.793], [5.236, 8.058, 20.639], [3.34, 9.213, 20.593], [1.566, 9.294, 24.747], [8.024, 2.718, 20.188], [8.639, 5.646, 17.351], [3.318, 9.248, 22.792], [10.318, 2.75, 24.377], [1.417, 6.106, 19.602], [1.567, 5.414, 23.277], [1.566, 6.854, 24.801], [6.826, 5.49, 19.169], [4.677, 1.369, 13.86], [6.552, 0.714, 14.745], [5.33, 3.69, 16.047], [7.797, 5.651, 15.369], [5.186, 2.688, 17.235], [7.342, 7.903, 16.469], [4.064, 3.579, 15.116], [8.057, 10.229, 17.254], [0.11, 1.825, 15.078], [8.58, 2.433, 11.604], [5.231, 9.973, 16.275], [8.044, 8.726, 17.52], [3.984, 9.776, 17.092], [9.676, 4.116, 15.387], [1.435, 6.72, 17.707], [8.557, 2.061, 13.049], [9.507, 8.278, 17.815], [4.34, 9.389, 18.576], [5.512, 5.134, 16.498], [4.841, 6.546, 18.87], [4.951, 5.162, 21.146], [2.062, 2.078, 14.246], [1.718, 4.922, 21.203], [7.421, 8.319, 18.958]]}, "structure_after_r2SCAN": {"cell_angstrom": [10.5, 10.5, 30.0], "elements": "O O Si O O O O O O O Si O O O Si Si O O Si Si O O Si Si O O Si O Si Si O Si Si Si Si Si O Si Si O Si O Si O O O O O Si O O O O O O Si O O O O O O O Si O O Si O O O O O Hf O O Hf O O O O O Hf Hf Hf O Hf O O O O Hf O O O Hf O O Hf Hf O O O O O O O Hf O O O Hf Hf Hf O O O O O O O O Hf O O O Hf Hf Hf O Hf O Hf O O Hf O O O O Hf Hf Hf O O O Nd P Nd O O O O Nd P O P P O O O O O O Nd O O O O", "tags": "010111010010110100001001011111000111000000000101000011110111110111111000211212212211112222212211112211211212211121122121221121121222211211221221111111111111111111111111", "positions_angstrom": [[8.918, 8.432, 8.377], [4.44, 8.328, 11.884], [9.775, 1.052, 7.144], [7.001, 9.37, 9.764], [1.252, 7.876, 11.095], [5.212, 0.328, 11.022], [4.837, 8.443, 7.975], [0.16, 7.733, 15.27], [6.283, 1.078, 8.591], [0.777, 1.049, 6.556], [7.605, 8.448, 12.589], [5.702, 6.305, 5.547], [8.686, 8.515, 11.316], [5.153, 6.781, 9.972], [7.134, 6.383, 6.419], [1.202, 9.368, 11.802], [3.78, 4.45, 5.292], [2.109, 9.531, 5.431], [1.842, 8.138, 6.273], [5.511, 2.351, 7.946], [8.495, 7.907, 13.847], [2.535, 3.349, 7.246], [4.111, 5.93, 5.943], [8.817, 5.111, 10.197], [6.579, 3.515, 7.723], [0.255, 9.219, 13.103], [0.39, 1.31, 9.996], [4.475, 5.511, 11.944], [10.14, 7.873, 13.818], [8.174, 8.178, 9.803], [4.159, 5.885, 7.567], [8.142, 3.76, 7.445], [2.794, 3.078, 8.815], [3.265, 2.42, 13.674], [3.183, 4.584, 11.464], [0.742, 6.386, 11.569], [8.94, 2.442, 6.844], [2.239, 0.499, 6.13], [9.228, 8.556, 6.787], [8.087, 7.658, 6.017], [5.133, 6.892, 8.41], [8.111, 5.044, 6.42], [3.501, 2.99, 5.981], [4.367, 2.756, 9.014], [4.866, 2.257, 6.471], [10.009, 2.329, 10.956], [2.849, 6.98, 5.624], [8.247, 4.002, 11.368], [3.508, 9.333, 8.305], [3.264, 0.193, 7.411], [6.653, 6.576, 7.961], [2.259, 8.384, 7.842], [8.026, 6.518, 10.004], [1.96, 5.468, 12.01], [2.642, 10.027, 12.187], [3.991, 9.776, 11.33], [0.204, 7.961, 6.329], [2.777, 4.36, 9.869], [7.608, 1.534, 10.749], [6.599, 7.12, 12.328], [6.918, 9.808, 12.95], [0.567, 10.435, 10.768], [8.663, 4.085, 8.956], [6.531, 0.411, 10.078], [3.368, 9.64, 9.834], [10.345, 5.555, 10.476], [5.155, 6.921, 11.579], [1.732, 2.013, 9.44], [10.362, 6.572, 12.888], [9.102, 10.183, 6.534], [2.8, 1.732, 5.199], [9.939, 0.973, 8.764], [9.756, 8.357, 24.132], [2.342, 2.354, 19.381], [7.983, 10.54, 20.687], [6.255, 3.109, 24.135], [2.541, 5.259, 18.868], [1.008, 4.402, 24.506], [2.756, 1.634, 22.745], [4.68, 3.234, 20.076], [9.754, 9.608, 22.549], [2.756, 3.108, 24.133], [4.303, 1.888, 18.767], [9.913, 9.85, 20.337], [9.749, 1.099, 19.123], [9.365, 4.293, 17.127], [8.006, 1.963, 24.559], [2.756, 6.884, 22.747], [6.257, 6.884, 22.746], [8.004, 9.652, 24.507], [8.006, 5.771, 23.034], [0.263, 0.447, 16.396], [9.757, 6.886, 22.743], [1.005, 1.961, 24.557], [0.618, 8.861, 16.864], [6.2, 3.067, 15.026], [2.181, 7.76, 20.262], [0.966, 1.413, 18.061], [2.756, 8.358, 24.134], [4.505, 1.962, 24.558], [9.759, 5.391, 18.827], [8.31, 2.637, 17.067], [9.755, 1.635, 22.746], [5.986, 0.774, 18.853], [7.852, 5.83, 20.873], [4.506, 7.212, 24.559], [8.155, 6.654, 19.077], [6.255, 9.607, 22.55], [9.755, 4.359, 22.552], [0.525, 3.091, 17.015], [6.02, 9.811, 20.349], [7.852, 1.589, 18.655], [6.257, 8.356, 24.134], [1.1, 10.662, 21.007], [3.382, 3.191, 12.205], [4.502, 4.402, 24.507], [8.002, 4.404, 24.509], [1.096, 9.853, 18.737], [6.256, 1.634, 22.747], [2.498, 9.294, 16.051], [8.008, 7.211, 24.559], [4.506, 0.521, 23.034], [9.718, 7.903, 19.875], [2.964, 0.923, 17.325], [2.755, 4.358, 22.549], [2.78, 4.161, 20.477], [6.25, 4.569, 20.449], [1.004, 0.522, 23.031], [4.342, 0.462, 20.723], [4.505, 5.772, 23.034], [4.505, 9.652, 24.507], [8.004, 0.523, 23.034], [6.255, 4.357, 22.551], [4.714, 8.405, 20.451], [2.745, 9.566, 20.354], [1.004, 9.652, 24.505], [7.424, 3.152, 19.678], [8.022, 5.851, 17.162], [2.756, 9.606, 22.55], [9.756, 3.108, 24.135], [0.873, 6.487, 19.424], [1.005, 5.772, 23.034], [1.004, 7.211, 24.559], [6.211, 5.896, 18.949], [4.331, 1.233, 13.668], [6.209, 0.689, 14.699], [5.01, 3.709, 15.749], [7.355, 5.962, 15.131], [4.802, 3.017, 17.124], [6.898, 8.191, 16.112], [3.717, 3.5, 14.884], [7.576, 10.509, 16.888], [-0.202, 2.197, 14.928], [8.575, 2.461, 11.576], [4.828, 10.219, 16.177], [7.598, 9.004, 17.179], [3.525, 10.015, 16.89], [9.233, 4.472, 15.173], [1.402, 7.299, 17.688], [8.577, 2.098, 13.019], [9.068, 8.563, 17.375], [3.759, 9.317, 18.262], [5.247, 5.207, 15.893], [4.15, 6.885, 18.825], [4.372, 5.537, 20.891], [1.708, 2.132, 13.887], [1.132, 5.264, 20.98], [7.011, 8.656, 18.636]]}, "notes_on_the_results": {"known_limit": "Where our DFT code holds a lanthanide's 4f shell in the core, it uses pslibrary's PAW files with an added f projector. That projector was set by agreement with VASP, so a repeat in VASP isn't wholly independent. "}, "run_times": ["melt and quench of 2 cells with the learned potential PET-MAD, 64 runs (168 atoms): 2,090 to 5,038 s each on 4 vCPUs (AMD EPYC, Intel Xeon).", "r²SCAN relaxation in our DFT code, 128 runs (168 atoms): 156 to 801 s each on 16 vCPUs (AMD EPYC, Intel Xeon).", "HSE06 single point in our DFT code, 4 runs (168 atoms): 459 to 855 s each on 16 vCPUs (AMD EPYC, Intel Xeon)."]}